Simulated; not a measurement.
{"formula": "Mo15Se19", "space_group": "P6_3/m", "property": "electric field gradients and quadrupole couplings", "method": {"name": "r²SCAN", "program": "dft", "known_error": "In our tests on 74 crystals, 83 quadrupole couplings of various elements lay typically 10% from the measured ones, and within 25% four times in five, though small ones can be far off."}, "notes": ["The gradients are for atoms at rest. Vzz is the tensor's principal value of largest size. A coupling is the size of eQVzz/h, for the isotope's tabulated quadrupole moment Q (Stone, IAEA, INDC(NDS)-0833, 2021). A site's number counts its element's sites in the structure's order."], "caution": "Some of these results are doubtful; see the notes after them.", "values": {"sites": {"Mo1": {"Vzz_1e21_V_per_m2": -5.57, "asymmetry": 0.66, "Vzz_axis": "along c", "isotope": "95Mo", "quadrupole_coupling_size_MHz": 2.96, "highest_NQR_line_MHz": 0.829}, "Mo2": {"Vzz_1e21_V_per_m2": 3.52, "asymmetry": 0.93, "Vzz_axis": "at right angles to c (towards a neighbouring Se)", "isotope": "95Mo", "quadrupole_coupling_size_MHz": 1.87, "highest_NQR_line_MHz": 0.501}, "Mo3": {"Vzz_1e21_V_per_m2": -3.37, "asymmetry": 0.05, "Vzz_axis": "towards a neighbouring Se", "isotope": "95Mo", "quadrupole_coupling_size_MHz": 1.79, "highest_NQR_line_MHz": 0.537}, "Se1": {"Vzz_1e21_V_per_m2": -5.23, "asymmetry": 0.0}, "Se2": {"Vzz_1e21_V_per_m2": -3.66, "asymmetry": 0.0}, "Se3": {"Vzz_1e21_V_per_m2": -3.44, "asymmetry": 0.2}, "Se4": {"Vzz_1e21_V_per_m2": 11.5, "asymmetry": 0.97}, "Se5": {"Vzz_1e21_V_per_m2": 8.19, "asymmetry": 0.92}}}, "structure": {"cell": {"a": 9.614, "c": 19.773}, "sites": [["Mo", "6h", 0.1684, 0.5119, 0.25], ["Mo", "12i", 0.018, 0.1674, 0.0591], ["Mo", "12i", 0.1838, 0.6842, 0.1342], ["Se", "4e", 0, 0, 0.1608], ["Se", "4f", "1/3", "2/3", 0.0322], ["Se", "6h", 0.0352, 0.6897, 0.25], ["Se", "12i", 0.0054, 0.373, 0.1444], ["Se", "12i", 0.0308, 0.3246, 0.5476]], "relaxed_in": "r²SCAN", "starting_structure": "a calculated one from the Materials Project"}, "ground_state": {"method": "r²SCAN", "program": "dft", "energy_above_hull_meV_per_atom": 47, "magnetic_order": "none"}, "notes_on_the_results": {"notes": ["By Löwdin's projections, Mo1's d orbitals hold 5.25 electrons, and dxy + dx²−y² − (dxz + dyz)/2 − dz² is +0.01, with z along the axis of Vzz; Mo2's d orbitals hold 5.19 electrons, and dxy + dx²−y² − (dxz + dyz)/2 − dz² is +0.08, with z along the axis of Vzz; Mo3's d orbitals hold 5.17 electrons, and dxy + dx²−y² − (dxz + dyz)/2 − dz² is −0.12, with z along the axis of Vzz. These counts move charge from anions to cations, so they compare only between sites with like neighbours, and to about 0.03 electron. A positive imbalance makes Vzz more positive, but uneven p orbitals, which aren't counted, often outweigh it.", "At Se1, Se2, Se3, Se4 and Se5, a coarser mesh of k-points may change the gradient by up to a quarter, or by 0.04 × 10²¹ V/m² where it is small.", "Where the asymmetry is near 1, Vzz's sign and axis say little."]}, "run_times": {"this_property": ["r²SCAN single point with electric field gradients, 2 runs (68 atoms): 77 s (75 k-points) and 3.0 min (108 k-points) on 16 vCPUs (AMD EPYC).", "r²SCAN single point (68 atoms, 75 k-points): 2.4 min on 16 vCPUs (AMD EPYC).", "Together these used 1.8 vCPU-hours."]}}